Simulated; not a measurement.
{"formula": "Ho2O2(SO4)", "space_group": "C2/c", "property": "lattice thermal conductivity", "of": {"temperature_K": 300}, "method": {"name": "the phonons' Boltzmann equation with three-phonon, four-phonon and isotope scattering, and wave-like tunnelling between branches, on forces from r²SCAN", "program": "Our DFT code, phono3py 4.13 and FourPhonon 1.3, with our own scripts for the force constants", "known_error": "In our test of r²SCAN near 300 K on 44 crystals that are bonded in three dimensions, it lay typically 13% above single crystals' measured values and 50% above polycrystals', and one in ten was off by a factor of 2."}, "notes": ["The crystal is taken as perfectly ordered, and any mixing of its elements on one kind of site, as in a solid solution, would usually lower the conductivity, and greatly if their masses differ widely.", "The conductivity is a mean over directions, for the perfect lattice as it is at 0 K, whether or not that survives to this temperature.", "The force constants were fitted to the forces in 78 randomly displaced supercells, with Born charges found by perturbation theory in our DFT code with r²SCAN.", "The strongest bonds set the cubic forces' share, which says little of a loosely held atom.", "The carriers' medians are weighted by the heat that each mode carries, and that of the free path needn't be the product of the other two. These medians follow whichever modes still carry the heat, so more scattering can raise them.", "The carriers' speed along a direction is only its part that way, and the figures that name no direction are of the mean.", "Branches are counted from the lowest at each wavevector.", "The phonons' mesh has 462 wavevectors, and a listed mode's share of the heat is that of all its equivalent wavevectors together. The modes nearest Γ also stand for the longer waves that the mesh misses, so their shares, and those of the lowest frequencies, depend on the mesh.", "Tunnelling between branches is in the conductivity, and is left out of the shares of the heat and of the medians.", "The 4f levels of Ho, which scatter phonons and hold heat in a real crystal, are left out.", "Wavevectors q are in the reciprocal axes of the conventional cell.", "Our tests of these vibrations against measurement had no crystal with a partly filled 4f shell in the core.", "The remaining notes are on the crystal's structure and ground state.", "Ho is calculated as trivalent, with its 4f electrons held in the core, so their moment and levels are left out. Its PAW file is pslibrary's, regenerated with an added f projector that was set by agreement with VASP.", "The gap in r²SCAN is usually too narrow, but the 4f levels that are left out, above all Pr's and Tb's, can really lie inside a wide gap, and make the real one narrower still."], "values": {"conductivity_W_per_m_K": 4.1, "conductivity_by_axis_W_per_m_K": {"a": 2.5, "b": 5.2, "c": 4.6}, "principal_conductivities_W_per_m_K": [2.3, 4.6, 5.2], "isotopically_pure_conductivity_W_per_m_K": 4.1, "conductivity_in_100_nm_grains_W_per_m_K": 3.3, "conductivity_by_axis_within_one_100_nm_grain_W_per_m_K": {"a": 2.0, "b": 4.2, "c": 3.8}, "frequency_below_which_heat_is_carried_in_100_nm_grains_cm-1": {"50%": 91, "90%": 433}, "percent_of_heat_by_the_lowest_three_branches_in_100_nm_grains": 47, "lattice_thermal_diffusivity_mm2_per_s": 1.6, "isochoric_heat_capacity_MJ_per_m3_K": 2.52, "heat_carriers": {"median_free_path_nm": 10, "median_speed_km_per_s": 2.2, "median_lifetime_ps": 5.1, "percent_of_heat_capacity_that_carries_half_the_heat": 2.5}, "heat_carriers_along_the_best_direction": {"median_speed_km_per_s": 1.8, "median_lifetime_ps": 5.1, "percent_of_heat_capacity_that_carries_half_the_heat": 1.6}, "heat_carriers_along_the_worst_direction": {"median_speed_km_per_s": 1.6, "median_lifetime_ps": 6.4, "percent_of_heat_capacity_that_carries_half_the_heat": 0.51}, "frequency_below_which_heat_is_carried_cm-1": {"50%": 76, "90%": 377}, "percent_of_heat_by_frequency_cm-1": {"0 to 50": 32, "50 to 100": 30, "100 to 150": 12, "150 to 200": 9, "200 to 250": 3, "250 to 300": 2, "300 to 350": 1, "350 to 400": 2, "400 to 450": 2, "450 to 500": 2, "over 500": 5}, "percent_of_heat_by_branch": {"1": 17, "2": 21, "3": 19, "4": 4, "5": 3, "6": 3, "7 to 54": 33}, "modes_that_carry_the_most_heat": [{"branch": 3, "at": "q = (0, 1/11, 0)", "equivalent_wavevectors": 2, "frequency_cm-1": 41, "speed_km_per_s": 5.5, "lifetime_ps": 25, "percent_of_heat": 3.2}, {"branch": 2, "at": "q = (0, 1/11, 1/7)", "equivalent_wavevectors": 4, "frequency_cm-1": 30, "speed_km_per_s": 3.0, "lifetime_ps": 42, "percent_of_heat": 2.7}, {"branch": 3, "at": "q = (0, 0, 1/7)", "equivalent_wavevectors": 2, "frequency_cm-1": 35, "speed_km_per_s": 5.3, "lifetime_ps": 26, "percent_of_heat": 2.4}, {"branch": 3, "at": "q = (0, 1/11, 1/7)", "equivalent_wavevectors": 4, "frequency_cm-1": 55, "speed_km_per_s": 5.3, "lifetime_ps": 11, "percent_of_heat": 2.2}, {"branch": 2, "at": "q = (0, 1/11, 0)", "equivalent_wavevectors": 2, "frequency_cm-1": 25, "speed_km_per_s": 3.4, "lifetime_ps": 42, "percent_of_heat": 2.0}, {"branch": 3, "at": "q = (1/3, 0, 0)", "equivalent_wavevectors": 2, "frequency_cm-1": 43, "speed_km_per_s": 4.8, "lifetime_ps": 15, "percent_of_heat": 1.7}, {"branch": 2, "at": "q = (0, 0, 1/7)", "equivalent_wavevectors": 2, "frequency_cm-1": 21, "speed_km_per_s": 3.3, "lifetime_ps": 46, "percent_of_heat": 1.7}, {"branch": 1, "at": "q = (1/3, 1/11, 0)", "equivalent_wavevectors": 4, "frequency_cm-1": 28, "speed_km_per_s": 2.4, "lifetime_ps": 34, "percent_of_heat": 1.5}], "heat_capacity_weighted_anharmonic_linewidth_percent_of_frequency": 1.7, "cubic_forces_at_classical_thermal_displacements_percent_of_harmonic": 13, "four_phonon_percent_of_heat_carrying_phonons_scattering": 9, "tunnelling_percent_of_conductivity": 8}, "structure": {"cell": {"a": 13.266, "b": 4.13, "c": 7.959, "beta": 108.04}, "sites": [["Ho", "8f", 0.1718, 0.0098, 0.0847], ["S", "4e", 0, 0.4449, 0.25], ["O", "8f", 0.0003, 0.2313, 0.4007], ["O", "8f", 0.0957, 0.3537, 0.7989], ["O", "8f", 0.245, 0.4801, 0.6229]], "relaxed_in": "r²SCAN", "starting_structure": "a calculated one from the Open Quantum Materials Database"}, "ground_state": {"method": "r²SCAN", "program": "our DFT code", "energy_above_hull_meV_per_atom": 0, "magnetic_order_without_4f_moments": "none"}, "notes_on_the_results": {"notes": ["The direction of the lowest principal value lies 1° from the normal to b and c.", "The conductivity would be 10% higher without four-phonon scattering, and unchanged in the relaxation-time approximation.", "Our own correction for the longest sound waves, which phono3py's mesh samples poorly, gives 10% of the conductivity.", "The grains' walls are taken to scatter every phonon. The conductivity in grains includes 0.32 W/(m K) of tunnelling, which was calculated again with the walls' scattering added to the modes' widths. The values by axis within one grain include tunnelling.", "Tunnelling isn't calculated again for the mean values without four-phonon scattering and with one isotope of each element, but is held at 0.32 W/(m K).", "By the fitted force constants, the lowest optical mode at Γ is 79 cm⁻¹, with 78% of its kinetic energy on Ho and 17% on O; and the lowest mode of the waves that double the cell, at the zone-boundary point q = (1, 0, 0), is 48 cm⁻¹, moving the atoms mostly along b, with 92% of its kinetic energy on Ho. A mode can be low because its atoms are heavy, so these shares needn't show which atom is held most loosely.", "A separate calculation of its harmonic spectrum, by frozen waves, found no imaginary mode at its own wavevectors."]}, "run_times": {"this_property": ["Drawing of randomly displaced supercells: 2 s on 4 vCPUs (Intel Xeon).", "Our DFT code, r²SCAN single point, 32 runs: from 16 s (54 atoms, 6 k-points) to 33 s (54 atoms, 2×2×2 k-mesh) on 4 vCPUs (AMD EPYC), summing to 13 min.", "Our DFT code, r²SCAN single point, 50 runs: from 10 s (90 atoms, 4 k-points) to 23 s (90 atoms, 2×2×2 k-mesh) on 16 vCPUs, summing to 12 min.", "Our DFT code, r²SCAN DFPT permittivity and Born charges with their ground state (18 atoms, 60 k-points): 84 s on 16 vCPUs (AMD EPYC).", "phono3py and FourPhonon, phonon Boltzmann transport with three-phonon scattering and randomly sampled four-phonon processes, after a fit of force constants to given forces (18 atoms, 462 three-phonon q-points): 7.0 min on 16 vCPUs (Intel Xeon).", "Together these used 6.4 vCPU-hours."]}}